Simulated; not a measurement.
{"formula": "RbHP2O6", "space_group": "C2/c", "property": "spin–orbit splittings at the band edges", "method": {"name": "r²SCAN with spin–orbit coupling", "program": "dft", "known_error": "In our tests on 11 semiconductors with no atom heavier than tellurium, r²SCAN's split-off energies were typically 5% under the measured ones (in Carrier and Wei, arXiv:cond-mat/0403409), while its gaps are usually too narrow, and its spin splittings have had only one test against measurement (Sakano et al., arXiv:1205.3005)."}, "notes": ["The bands, and so the gap, were made self-consistent with spin–orbit coupling, with no atom moved.", "The crystal has an inversion, which with time reversal keeps every level twofold, so no band's spins are split.", "Coordinates of k are in the reciprocal axes of the conventional cell.", "The remaining notes are on the crystal's structure and ground state.", "The gap in r²SCAN is typically 20 to 30% too narrow, by our tests."], "values": {"r²SCAN_gap_without_the_coupling_eV": 6.13, "r²SCAN_gap_with_the_coupling_eV": 6.13, "valence_top_at": "near k = (0, 0.67, 0)", "conduction_bottom_at": "Γ", "valence_spin_splitting_meV": 0, "valence_spin_splitting_coefficient_α_eV_Å": 0, "conduction_spin_splitting_meV": 0, "conduction_spin_splitting_coefficient_α_eV_Å": 0}, "structure": {"cell": {"a": 10.53, "b": 12.567, "c": 4.593, "beta": 105.32}, "sites": [["Rb", "4e", 0, 0.1419, 0.25], ["H", "4e", 0, 0.6532, 0.25], ["P", "8f", 0.1907, 0.4295, 0.0838], ["O", "8f", 0.0983, 0.3397, 0.9513], ["O", "8f", 0.1468, 0.4663, 0.3771], ["O", "8f", 0.1665, 0.0893, 0.8487]], "relaxed_in": "r²SCAN", "starting_structure": "a guess, made by putting other elements into another crystal's structure, and relaxing or resizing it with learned potentials"}, "ground_state": {"method": "r²SCAN", "program": "dft", "energy_above_hull_meV_per_atom": 0, "magnetic_order": "none"}, "notes_on_the_results": {"notes": ["Without the coupling, neither edge is a threefold level that lies clear of the other bands, so no split-off energy is given."]}, "run_times": {"this_property": ["r²SCAN+SOC single point with band energies (20 atoms, 36 k-points, with a search for the band edges over many further k-points): 24 s on 16 vCPUs (Intel Xeon)."]}}